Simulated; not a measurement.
{"material": "amorphous SiO₂/largely crystalline HfO₂ with an oxide layer of 50% C and 50% Gd", "family": "dipole layers between amorphous silica and largely crystalline hafnia", "design": {"dopant": "Gd", "codopant": "C", "share": 50}, "added_cations_1e14_per_cm2": {"C": 3.63, "Gd": 3.63}, "method": "Learned potentials made this structure. NEP89 quenched the two films, and PET-MAD relaxed them, and then, with every mass set to 25 u, melted the middle of the stack at 5000 K, held it at 3200 K for 4.5 ps, cooled it to 1400 K in 9 ps and then to 100 K, and relaxed it. r²SCAN in VASP at 420 eV (PAW, Γ point, dipole correction) then relaxed it for up to 12 steps, towards 0.12 eV/Å. Atoms tagged 0 stayed where the potentials put them, and those tagged 2 moved as one body. A threshold shift is the vacuum step of a blank, which is the same stack with a layer of HfO₂, less this stack's. The learned potential is poor for open 4f shells, so it melted Y in place of Gd, and only the DFT relaxation tells the two apart. There Gd is trivalent, with its 4f electrons held in the core, so their levels are left out of the gap. In trials with C alone, no chain of bonds joined the silica to the hafnia in 12 of 16 cells. The shift of such a cell is that of two separate faces with the oxide between them, and not of a bonded gate stack. About half of the carbon was free CO₂. Our DFT code has no PAW file of Eu, Gd or Yb with 4f in the core, so VASP calculated these cells. The undoped ones are our DFT code's.", "check_against_measurements": "This method missed its check: for six elements, differences between mean shifts were 0.32 V off, where 0.25 was allowed and predicting no change gives 0.44. That supports a large change's direction, and not its size. The other quantities are unchecked. No measured shift was compared for C. Measured with Gd alone, in other stacks: about −0.35 V from a cap of unknown dose, though +0.11 V without the gate's silicon overlayer (Caraveo-Frescas et al., Applied Physics Letters, 2012).", "limits": "There is no silicon channel, gate metal or fixed charge, and the layer was put at the interface by hand. The potentials have no explicit long-range electrostatics. PET-MAD's energies favour large dipoles more than r²SCAN's do, so it probably exaggerates differences between layers. The slab's free faces can set its gap. The melt's height is fixed by an assumed volume for each oxide, which the added thickness mostly repeats.", "note": "This is one small glass. Its step scatters from glass to glass by 0.6 to 1.2 V, depending on the layer, so only the mean of many is a prediction. A state's shares are of its weight inside VASP's PAW spheres, and another division would give other shares.", "zero_of_the_shifts": "The blank only adds HfO₂ to HfO₂, which should shift nothing, yet its vacuum step lies 0.26 ± 0.05 V from that of the stack with no layer, for an unknown cause. So the zero of these shifts is unsure by about that much, and those from the blank were mostly more negative than the measured ones.", "threshold_shift_of_all_cells_V": {"mean": -0.53, "standard_error": 0.09, "cells": 125, "mean_from_the_stack_with_no_layer": -0.276}, "r2SCAN": {"vacuum_step_hafnia_less_silica_eV": -2.195, "slab_gap_eV": 4.199, "highest_filled_state_shares": {"O": 0.98, "Si": 0.0, "Hf": 0.0, "C": 0.0, "Gd": 0.02}, "lowest_empty_state_shares": {"O": 0.16, "Si": 0.0, "Hf": 0.83, "C": 0.01, "Gd": 0.01}, "threshold_shift_V": 0.767, "largest_force_left_eV_per_angstrom": 0.143, "dopants": {"C": {"effective_coordination_number": 2.62, "oxygen_bond_angstrom": 1.254, "share_of_its_oxygens_on_Si": 0.0, "share_of_its_oxygens_on_Hf": 0.27}, "Gd": {"effective_coordination_number": 6.01, "oxygen_bond_angstrom": 2.308, "share_of_its_oxygens_on_Si": 0.21, "share_of_its_oxygens_on_Hf": 0.47}}, "Si_O_Si_bridges": 46, "oxygens_on_one_Si": 4, "O_O_bonds": 0}, "structure_from_the_learned_potentials": {"cell_angstrom": [10.5, 10.5, 30.0], "elements": "O Si Si Si O O O Si O O O Si Si O Si O Si Si Si O Si O O Si O O O Si Si O O O O O Si O O Si O O Si O O O O Si O O Si O O O O Si O Si O O O Si Si O O Si O O O O O O O O O O O O O O O Hf O O O Hf O O O Hf O O Hf O Hf O O O O Hf O O O Hf O O Hf O O Hf Hf Hf O O O Hf O Hf O O O O O Hf Hf Hf Hf O O O Hf Hf O O Hf O O O Hf Hf Hf O Hf O O O C O O Gd O O O O O O Gd O C O O O O Gd C C Gd O", "tags": "0011110000011011100100011010011000111010011111001101010011111000110111101221211111121212122121112112222112212112212122121212211112221222112122211111111111111111111111", "positions_angstrom": [[3.377, 3.662, 5.972], [4.443, 4.417, 6.956], [7.149, 6.572, 9.161], [2.69, 2.485, 13.977], [8.229, 7.513, 12.616], [1.248, 7.666, 12.443], [4.053, 10.207, 8.421], [3.452, 9.07, 7.418], [10.32, 10.194, 5.786], [0.429, 7.787, 7.069], [9.6, 4.135, 7.283], [2.967, 0.76, 11.345], [5.063, 0.342, 9.475], [0.727, 4.237, 5.328], [3.561, 5.219, 13.158], [2.919, 2.091, 10.334], [0.95, 8.683, 11.213], [1.226, 7.245, 8.417], [0.24, 4.218, 8.402], [10.488, 5.333, 13.193], [5.361, 7.169, 6.9], [0.87, 9.965, 8.24], [9.397, 2.346, 5.295], [8.465, 8.435, 11.354], [0.28, 1.428, 10.221], [4.699, 8.564, 6.514], [8.205, 1.828, 10.477], [9.644, 3.925, 5.696], [10.428, 0.563, 8.916], [1.944, 9.976, 11.148], [9.074, 10.231, 9.227], [4.219, 6.012, 6.833], [7.773, 5.666, 7.928], [6.551, 6.678, 5.908], [10.279, 3.692, 13.621], [5.227, 1.9, 9.149], [10.038, 3.823, 9.807], [0.819, 9.331, 6.74], [3.702, 3.658, 13.55], [2.749, 7.837, 8.255], [1.814, 3.294, 6.175], [8.168, 7.573, 9.955], [1.16, 3.052, 14.126], [2.768, 1.279, 12.878], [4.872, 5.838, 12.428], [1.413, 6.127, 12.855], [6.019, 4.172, 6.563], [0.948, 5.666, 8.513], [7.84, 0.258, 10.116], [6.561, 10.356, 9.223], [9.992, 1.498, 7.662], [9.941, 9.131, 11.474], [1.41, 1.772, 5.764], [4.202, 2.978, 9.745], [2.364, 9.515, 6.29], [7.235, 5.285, 6.418], [2.48, 6.079, 14.101], [9.847, 2.904, 12.272], [0.847, 7.791, 9.879], [9.668, 2.533, 10.727], [5.858, 4.867, 11.533], [4.112, 3.984, 8.48], [5.928, 7.349, 8.428], [10.37, 1.303, 6.081], [6.475, 5.607, 10.245], [6.651, 9.759, 16.226], [1.483, 3.366, 7.773], [7.596, 9.818, 11.415], [4.446, 0.142, 10.98], [7.056, 4.412, 12.48], [2.367, 5.217, 11.906], [8.346, 4.826, 5.302], [1.664, 1.382, 20.852], [3.46, 5.272, 22.888], [10.459, 0.021, 22.885], [8.772, 1.411, 21.059], [6.958, 7.8, 22.698], [7.391, 3.945, 18.819], [6.99, 1.303, 19.192], [3.521, 7.94, 20.551], [5.214, 6.666, 21.022], [1.741, 9.106, 20.807], [5.202, 3.845, 20.445], [10.46, 3.798, 24.273], [10.427, 9.608, 19.08], [8.708, 2.505, 24.645], [8.74, 6.649, 20.978], [1.709, 1.135, 23.167], [8.463, 5.662, 17.145], [5.208, 7.757, 24.653], [3.46, 3.797, 24.27], [3.144, 2.056, 15.474], [5.211, 1.134, 23.167], [0.063, 6.733, 19.057], [1.687, 6.621, 21.066], [0.024, 4.205, 18.995], [3.458, 2.546, 22.684], [8.629, 0.044, 19.553], [5.132, 1.353, 21.009], [1.713, 4.945, 24.704], [3.459, 0.019, 22.882], [8.709, 6.39, 23.185], [1.708, 2.504, 24.638], [9.158, 8.613, 15.552], [1.681, 5.409, 19.414], [8.71, 10.201, 24.701], [10.46, 5.274, 22.892], [6.927, 7.914, 20.614], [10.458, 9.054, 24.28], [1.811, 0.014, 19.35], [5.342, 6.699, 16.861], [5.209, 2.503, 24.639], [10.452, 2.55, 22.686], [8.814, 5.419, 19.206], [5.21, 4.944, 24.703], [10.467, 8.046, 20.595], [10.45, 7.801, 22.698], [8.707, 7.758, 24.66], [8.672, 9.151, 20.939], [6.958, 2.548, 22.685], [1.186, 1.216, 17.6], [8.709, 1.138, 23.17], [7.012, 2.842, 20.526], [5.212, 6.386, 23.181], [6.961, 3.797, 24.273], [7.025, 6.668, 19.032], [3.48, 9.434, 19.007], [3.589, 1.442, 18.965], [3.961, 2.525, 17.18], [3.459, 9.053, 24.276], [6.961, 5.273, 22.89], [1.71, 10.2, 24.698], [10.428, 2.906, 20.61], [5.208, 10.2, 24.699], [1.707, 7.758, 24.652], [8.711, 4.946, 24.705], [5.256, 0.102, 19.351], [3.485, 2.799, 20.542], [6.96, 9.052, 24.279], [1.772, 3.943, 20.846], [1.71, 6.387, 23.181], [6.96, 0.02, 22.885], [3.457, 7.798, 22.696], [8.746, 3.973, 20.869], [0.018, 1.717, 17.683], [9.184, 0.062, 14.297], [5.224, 0.695, 17.184], [8.101, 5.744, 13.654], [9.047, 3.858, 14.655], [5.48, 3.687, 17.054], [4.687, 5.517, 15.077], [6.634, 6.656, 15.093], [5.268, 9.154, 20.745], [3.324, 6.578, 19.06], [7.835, 3.495, 16.628], [4.879, 3.696, 11.004], [6.334, 0.457, 16.442], [7.083, 9.284, 18.889], [9.975, 1.656, 18.926], [7.0, 1.445, 16.041], [3.139, 3.936, 18.578], [7.357, 7.672, 17.056], [5.482, 6.259, 15.622], [9.152, 9.598, 14.911], [5.181, 5.298, 18.726], [9.83, 2.198, 16.782]]}, "structure_after_r2SCAN": {"cell_angstrom": [10.5, 10.5, 30.0], "elements": "O Si Si Si O O O Si O O O Si Si O Si O Si Si Si O Si O O Si O O O Si Si O O O O O Si O O Si O O Si O O O O Si O O Si O O O O Si O Si O O O Si Si O O Si O O O O O O O O O O O O O O O Hf O O O Hf O O O Hf O O Hf O Hf O O O O Hf O O O Hf O O Hf O O Hf Hf Hf O O O Hf O Hf O O O O O Hf Hf Hf Hf O O O Hf Hf O O Hf O O O Hf Hf Hf O Hf O O O C O O Gd O O O O O O Gd O C O O O O Gd C C Gd O", "tags": "0011110000011011100100011010011000111010011111001101010011111000110111101221211111121212122121112112222112212112212122121212211112221222112122211111111111111111111111", "positions_angstrom": [[3.377, 3.662, 5.972], [4.443, 4.417, 6.956], [7.164, 6.581, 9.15], [2.965, 2.311, 14.062], [8.279, 7.373, 12.614], [1.434, 7.562, 12.427], [4.053, 10.207, 8.421], [3.452, 9.07, 7.418], [10.32, 10.194, 5.786], [0.429, 7.787, 7.069], [9.6, 4.135, 7.283], [3.058, 0.694, 11.366], [5.106, 0.316, 9.448], [0.727, 4.237, 5.328], [3.797, 5.059, 13.178], [2.99, 2.057, 10.397], [1.028, 8.623, 11.246], [1.226, 7.245, 8.417], [0.24, 4.218, 8.402], [10.786, 5.201, 13.244], [5.361, 7.169, 6.9], [0.87, 9.965, 8.24], [9.397, 2.346, 5.295], [8.525, 8.349, 11.385], [0.361, 1.417, 10.198], [4.699, 8.564, 6.514], [8.3, 1.77, 10.6], [9.644, 3.925, 5.696], [10.428, 0.563, 8.916], [1.999, 9.935, 11.197], [9.122, 10.2, 9.3], [4.219, 6.012, 6.833], [7.773, 5.666, 7.928], [6.551, 6.678, 5.908], [10.592, 3.552, 13.651], [5.238, 1.873, 9.094], [10.053, 3.805, 9.818], [0.819, 9.331, 6.74], [3.929, 3.51, 13.598], [2.749, 7.837, 8.255], [1.814, 3.294, 6.175], [8.209, 7.552, 9.954], [1.442, 2.898, 14.201], [2.974, 1.14, 12.934], [5.182, 5.641, 12.581], [1.675, 6.043, 12.865], [6.019, 4.172, 6.563], [0.948, 5.666, 8.513], [7.892, 0.217, 10.2], [6.62, 10.355, 9.281], [9.992, 1.498, 7.662], [10.014, 9.01, 11.575], [1.41, 1.772, 5.764], [4.235, 2.952, 9.728], [2.364, 9.515, 6.29], [7.235, 5.285, 6.418], [2.762, 5.991, 14.102], [10.115, 2.842, 12.282], [0.878, 7.776, 9.894], [9.764, 2.504, 10.756], [6.032, 4.741, 11.484], [4.112, 3.984, 8.48], [5.928, 7.349, 8.428], [10.37, 1.303, 6.081], [6.489, 5.627, 10.239], [7.232, 9.218, 16.348], [1.483, 3.366, 7.773], [7.664, 9.737, 11.473], [4.521, 0.085, 10.961], [7.319, 4.193, 12.251], [2.635, 5.126, 11.915], [8.346, 4.826, 5.302], [2.187, 0.748, 20.903], [3.992, 4.632, 22.947], [10.991, -0.619, 22.944], [9.31, 0.777, 21.131], [7.49, 7.159, 22.756], [7.884, 3.369, 18.923], [7.502, 0.69, 19.286], [4.052, 7.332, 20.626], [5.749, 6.048, 21.094], [2.279, 8.487, 20.86], [5.73, 3.184, 20.568], [10.992, 3.158, 24.332], [10.961, 9.027, 19.177], [9.24, 1.864, 24.704], [9.282, 6.027, 21.083], [2.241, 0.495, 23.226], [9.049, 5.104, 17.31], [5.74, 7.117, 24.712], [3.992, 3.157, 24.329], [3.488, 1.842, 15.529], [5.743, 0.494, 23.226], [0.595, 6.126, 19.172], [2.208, 5.998, 21.155], [0.556, 3.597, 19.111], [3.99, 1.906, 22.743], [9.156, -0.561, 19.628], [5.625, 0.694, 21.077], [2.245, 4.304, 24.763], [3.991, -0.621, 22.94], [9.241, 5.75, 23.244], [2.24, 1.864, 24.697], [9.564, 7.791, 15.36], [2.208, 4.785, 19.518], [9.242, 9.561, 24.76], [10.992, 4.634, 22.951], [7.462, 7.325, 20.701], [10.99, 8.414, 24.339], [2.355, -0.604, 19.403], [5.857, 6.216, 17.103], [5.741, 1.863, 24.698], [10.984, 1.909, 22.745], [9.347, 4.808, 19.327], [5.742, 4.303, 24.762], [11.002, 7.443, 20.678], [10.982, 7.161, 22.757], [9.239, 7.118, 24.718], [9.208, 8.532, 21.005], [7.49, 1.907, 22.744], [1.699, 0.677, 17.729], [9.241, 0.497, 23.229], [7.546, 2.221, 20.597], [5.744, 5.746, 23.24], [7.493, 3.156, 24.332], [7.596, 6.071, 19.16], [4.015, 8.814, 19.078], [4.113, 0.824, 19.017], [4.447, 1.977, 17.231], [3.991, 8.412, 24.335], [7.493, 4.632, 22.948], [2.242, 9.559, 24.757], [10.957, 2.276, 20.681], [5.74, 9.559, 24.758], [2.239, 7.118, 24.71], [9.243, 4.305, 24.764], [5.774, -0.513, 19.403], [4.005, 2.154, 20.611], [7.492, 8.412, 24.338], [2.305, 3.307, 20.932], [2.242, 5.747, 23.24], [7.492, -0.621, 22.944], [3.989, 7.157, 22.755], [9.277, 3.33, 20.952], [0.525, 1.202, 17.748], [9.669, -0.61, 14.336], [5.733, 0.16, 17.213], [8.314, 5.497, 13.539], [9.346, 3.648, 14.671], [5.951, 3.144, 17.09], [4.867, 5.289, 15.312], [7.014, 6.044, 15.262], [5.795, 8.531, 20.794], [3.834, 5.962, 19.183], [8.328, 3.019, 16.64], [4.972, 3.644, 10.974], [6.884, -0.076, 16.511], [7.611, 8.688, 18.985], [10.403, 1.097, 18.956], [7.55, 0.915, 16.111], [3.676, 3.311, 18.689], [7.924, 7.086, 17.17], [5.827, 5.819, 15.836], [9.586, 8.851, 14.825], [5.721, 4.689, 18.867], [10.414, 1.752, 16.821]]}, "run_times": ["melt and quench of 2 cells with the learned potential PET-MAD, 64 runs (166 atoms): 3,452 to 7,091 s each on 4 vCPUs (AMD EPYC).", "r²SCAN relaxation in VASP, 126 runs (166 atoms): 1,033 to 8,499 s each on 16 vCPUs (AMD EPYC, Intel Xeon).", "HSE06 single point in VASP, 4 runs (166 atoms): 1,476 to 3,916 s each on 16 vCPUs (AMD EPYC)."]}